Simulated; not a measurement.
{"formula": "TlMnRuO6", "space_group": "P312", "property": "electric field gradients and quadrupole couplings", "method": {"name": "r²SCAN", "program": "dft", "known_error": "In our tests on 74 crystals, none a known magnet or with a U, 83 quadrupole couplings lay typically 10% from the measured ones, but small ones can be far off, and in four salts with nearly degenerate d orbitals Fe's Mössbauer splittings were mostly 1.6 to 3 times too large."}, "notes": ["The gradients are for atoms at rest. Vzz is the tensor's principal value of largest size. A coupling is the size of eQVzz/h, for the isotope's tabulated quadrupole moment Q (Stone, IAEA, INDC(NDS)-0833, 2021).", "Spin–orbit coupling is left out, which can move the gradients at and beside Tl. In our tests it moved some heavy elements' by next to nothing, and Bi's in Bi₂Se₃ by over half.", "We haven't compared a gradient at Tl with measurement, so the known error doesn't cover it.", "The remaining notes are on the crystal's structure and ground state.", "The magnetic orders were compared without spin–orbit coupling, which is strong on Ru, and can change which is lowest.", "r²SCAN can choose the wrong magnetic order, or give one to a crystal that really has none."], "caution": "Some of these results are doubtful; see the notes after them.", "structure": {"cell": {"a": 5.04, "c": 4.729}, "sites": [["Tl", "1a", 0, 0, 0], ["Mn", "1d", "1/3", "2/3", 0.5], ["Ru", "1f", "2/3", "1/3", 0.5], ["O", "6l", 0.0074, 0.3721, 0.2786]], "relaxed_in": "r²SCAN", "starting_structure": "a calculated one from the Alexandria database"}, "values": {"sites": {"Tl": {"Vzz_1e21_V_per_m2": -4.39, "asymmetry": 0.36}, "Mn": {"Vzz_1e21_V_per_m2": 0.89, "asymmetry": 0.12, "Vzz_axis": "towards a neighbouring O", "isotope": "55Mn", "quadrupole_coupling_size_MHz": 7.12, "highest_NQR_line_MHz": 2.13}, "Ru": {"Vzz_1e21_V_per_m2": 1.9, "asymmetry": 0.9, "isotope": "101Ru", "quadrupole_coupling_size_MHz": 21.1, "highest_NQR_line_MHz": 5.68}, "O": {"Vzz_1e21_V_per_m2": -7.77, "asymmetry": 0.45, "isotope": "17O", "quadrupole_coupling_size_MHz": 4.81, "highest_NQR_line_MHz": 1.39}}}, "ground_state": {"method": "r²SCAN", "program": "dft", "energy_above_hull_meV_per_atom": 0, "magnetic_order": "antiferromagnetic"}, "notes_on_the_results": {"notes": ["By Löwdin's projections, Mn's d orbitals hold 5.01 electrons, and dxy + dx²−y² − (dxz + dyz)/2 − dz² is +0.01, with z along the axis of Vzz. These counts move charge from anions to cations, so they compare only between sites with like neighbours, and to about 0.03 electron. A positive imbalance makes Vzz more positive, but uneven p orbitals, which aren't counted, often outweigh it.", "The gradients are those of the magnetic state, whose order, uneven filling of the orbitals or slight distortion can give a site a gradient or an asymmetry that the structure's symmetry forbids. Where it makes a site's atoms differ, the largest is given. Vzz runs from −7.77 to −6.99 at O. An NQR line leaves out the hyperfine field of that order, which would split it.", "Where the asymmetry is near 1, Vzz's sign and axis say little.", "The remaining notes are on the crystal's structure and ground state.", "In its magnetic order, a distortion shifts atoms by up to 0.01 Å, which is averaged out in the structure that is given.", "Without a U, the gap in r²SCAN of a compound with moments on an open d shell can be several times too narrow."]}, "run_times": {"this_property": ["r²SCAN single point with electric field gradients (18 atoms, 180 k-points, spin-polarised): 27 s on 16 vCPUs (Intel Xeon).", "r²SCAN single point (18 atoms, 180 k-points, spin-polarised): 31 s on 16 vCPUs (Intel Xeon).", "Together these used 15 vCPU-minutes."]}}